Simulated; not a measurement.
{"title": "H₂O breaking the last Si–Si back bond of (*Si)Si(OH)₃, with NH₃ as the proton's relay, on Si(110), with one H on each top Si atom (after 2 H₂O)", "sort": "cleavage of the last back bond", "process": "chemical etching, by neutral molecules or atoms in a vacuum, with no ions, light or solvent", "equation": "(*Si)Si(OH)₃ + H₂O(g) + NH₃(g) → *SiH + NH₃(g) + Si(OH)₄(g)", "notation": "A star marks an atom that is bound to the rest of the solid, a dot a dangling bond, and (g) one molecule or atom in the gas.", "surface": "Si(110), with one H on each top Si atom. On the reacting Si atom, OH took the place of H. The surface had already been through (*Si)(*SiH)₂Si(OH) + H₂O(g) → (*Si)(*SiH)Si(OH)₂ + *SiH₂. Then came (*Si)(*SiH)Si(OH)₂ + H₂O(g) → (*Si)Si(OH)₃ + *SiH₂. Each earlier step gave the lowest such product that a search found, whatever its barrier.", "molecules": ["H₂O, water", "NH₃, ammonia"], "series": [{"series": "A molecule breaks one of a surface atom's bonds (the etchant: H₂O; the surface: Si(110), with one H on each top Si atom; the site: 1; the bond: to *Si (a back bond); the atom's end groups: (OH)₃; the atom's bonds to the solid: 1; the earlier steps: 2 × H₂O)", "what_changes": "the proton's relay", "here": "NH₃"}, {"series": "A molecule breaks one of a surface atom's bonds (the etchant: H₂O; the proton's relay: NH₃; the atom's end groups: (OH)₃; the atom's bonds to the solid: 1; the earlier steps: 2 × H₂O; the kind of bond: one to the solid)", "what_changes": "the surface and its site", "here": "Si(110), with one H on each top Si atom; site 1; (*Si)Si(OH)₃; bond to *Si (a back bond)"}, {"series": "A molecule breaks one of a surface atom's bonds (the etchant: H₂O; the proton's relay: NH₃; the surface: Si(110), with one H on each top Si atom; the site: 1; the atom's end groups at first: (OH); the kind of bond: one to the solid; the earlier steps' gas: H₂O)", "what_changes": "the number of earlier steps on that atom, and where an atom has unlike bonds the one that breaks", "here": "2, (*Si)Si(OH)₃, bond to *Si (a back bond)"}], "method": {"slab": "The slab was cut from the bulk crystal, with 5 atomic layers and an H-capped back. The lowest layer and its H are held. For this record DFT relaxed all but the 24 held atoms of the slab's 91 (Si₆₀H₂₈O₃), in a periodic cell of 11.53 by 10.87 Å at 90° (1.25 nm²) that is 27.5 Å high. The cell's sides and the held atoms' places were set beforehand, with our DFT code, another plane-wave PAW code.", "dft": "Plane-wave PAW DFT in VASP 6.6.1, with a cutoff of 500 eV, a 2×2 mesh of k-points shifted from Γ by 0.5 and 0.5 of a step, Gaussian smearing of 0.01 eV and a dipole correction. Each gas is one molecule in a box, at the same cutoff. The PAW datasets are VASP's H_GW, N_GW_new, O_GW_new and Si, whose projectors are applied in real space on slabs. Structures were converged on r²SCAN+rVV10's own forces, to 0.03 eV/Å unless a doubt says otherwise, by our optimiser, in which a learned potential only chooses the next point. Each energy is then a single point from a fresh start, with its total moment held at a whole number. Where a closed shell on a slab had orbitals that polarise easily, or a narrow gap, a start with opposed moments was tried too, and a triplet if that won, if the gap was narrow or, in r²SCAN+rVV10, if one atom had filled and empty levels close together. A molecule with a small gap was tried at other total moments. Other methods began from r²SCAN+rVV10's moments, and on a slab kept an open shell's total. The lowest state is given, and that search can miss a lower one. The values in HSE06-D3(BJ), rev-vdW-DF2 and RPBE are such single points on r²SCAN+rVV10's structures, and not those methods' own minima or saddles. RPBE has no dispersion term, so can put a state that dispersion binds, as it does a large adsorbed molecule, far too high. Short launches in RPBE start each run, seed its spins, and print the charges of r²SCAN+rVV10's orbitals, which they then hold still. Their energies and forces, of which VASP can warn, aren't used. HSE06's exact exchange is on VASP's coarser grid (PRECFOCK = Fast), which by an estimate puts about 1% of such cases off by 0.02 to 0.05 eV, or over 10% of a small value.", "search": "Paths were searched with the potential PET-MAD (PET-MAD-S 1.6, learned from r²SCAN without spin), with D3(BJ) added. From 1 choice of reacting atoms it relaxed 163 poses with the bonds half made, tried to climb from 19 of them to saddles, and drove the bonds from 16 other starts, and found 8 paths, repeats included. 3 of the lowest paths were then tried in DFT. The record gives one that runs downhill from the gas if there is one, and otherwise the lowest, preferring those without side reactions. Each saddle has a negative curvature in DFT, and was followed down on both sides. A lower path, or another reaction altogether, may exist. Any barrier between the gas and the path's start wasn't searched for in DFT. Beside those counts, a second search from 31 new starts, with another learned potential, offered DFT no further path. The lowest product was also sought by a second search, from new starts. Adsorbed forms were then sought again, by 234 relaxations on PET-MAD, this time also keeping those in which a proton passes to a base. DFT relaxed none of the new forms.", "clusters": "A value “on a cluster” is the slab's in HSE06-D3(BJ), plus the named method's less HSE06-D3(BJ)'s on H17NO4Si5, which is cut from each structure around the reacting atoms, with H on its 9 cut bonds. A gas is its own cluster. Those runs are PySCF's, all-electron and scalar-relativistic (X2C), with density fitting and no counterpoise correction. The functionals are in x2c-TZVPPall with added diffuse functions, and the VV10 and rVV10 terms are evaluated on densities that were converged without them. CCSD(T) is on restricted Hartree–Fock orbitals in x2c-TZVPPall, with a frozen core, and without the empty natural orbitals that MP2 and HSE06 hardly fill. MP2 adds those orbitals and the step to x2c-QZVPPall with diffuse functions, without extrapolating. Whatever the cluster leaves out, such as most of a molecule's binding by dispersion, stays the hybrid's. As a test of the cut, the change from r²SCAN+rVV10 to HSE06-D3(BJ) in the reaction energy differs by 0.12 eV between cluster and slab, or 5% of that value. In six steps of deposition, ωB97M-V's values on a cluster lay a mean 0.07 eV (6%) from its values on the whole slab in our DFT code, mostly binding more, and 0.19 eV (25%) for one adsorption.", "zero_point_terms": "They are harmonic, from the vibrations of 18 atoms at and around the reacting bonds, with all the others held. DFT's are from central differences of 0.03 Å, which soften the turning of an X–H, so that a free H₂'s or HF's reads up to about 200i cm⁻¹. "}, "known_errors": ["Where 17 saddles from the same search were set against experiments, mostly for small molecules on silicon and metals, r²SCAN+rVV10's energy from the gas was off by 0.38 eV on average (70% of their mean size), and too low in 16. Against seven measured activation energies of eliminations from silanes, halodisilanes and germanes in the gas, r²SCAN+rVV10 with zero-point terms was off by 0.18 eV on average (8%), and missed our mark on the changes between like reactions (0.28 eV off, or about 100% of their mean size). On those molecules ωB97M-V (7%) and CCSD(T) (5%) met our marks. The highest step of one atom's removal didn't predict the measured activation energies of eight whole etches of Si and SiO₂, and missed our mark. Three of those, all by halogens or their atoms, had a stage for which no path to a stable product was found, and the other five were off by 0.8 eV on average (about 80%). These checks, and any counts of repeated searches, are from calculations in our DFT code, another code. The quickest 26 of 28 steps that were searched afresh in both codes had the same sort of outcome, though in one a search found only a part of the path. Their r²SCAN+rVV10 barriers and other energies differed by a mean 0.018 eV (under 2%), and by at most 0.05 eV but for two reaction energies (0.13 and 0.28 eV), whose searches probably found different products. The other 2 weren't compared.", "In a random 44 steps with a whole barrier, a harder search from another seed moved that by a mean 0.04 eV (3%), and lowered no highest saddle by over 0.05 eV, but in two it found only a barrier 0.3 or 0.5 eV (5 or 48%) higher. Of eight with a partial or stray path, it lowered one by 1.05 eV (75% of those barriers' mean). Of 11 with no barrier, it gave a saddle in one. ", "Energies are electronic ones, extrapolated to no smearing, with no zero-point, thermal or entropy terms and no spin–orbit coupling. They hold for this slab and coverage, and the slab's size wasn't varied for this case.", "A lower adsorbed form may still lie nearby. ", "A surface that earlier steps prepared may not be in its lowest form. ", "The earlier steps leave the group in a pit, where its neighbours' new atoms can press on it, and its leaving relieves that strain. "], "doubts": ["Some of these results are doubtful; see the notes after them."], "reacting_bonds": {"mechanism_searched": "The reacting Si atom gains OH, and the Si atom from which it parts gains H. The proton goes by way of NH₃, which takes it and gives up one of its own.", "site_and_mechanism": "by a relay", "bonds_to_form": ["Si49–O92", "N95–H93", "Si46–H96"], "bonds_to_break": ["O92–H93", "N95–H96", "Si49–Si46"]}, "outcome": "Three saddles were found on the path.", "values": [{"quantity": "barrier, for a later part of the step", "definition": "The energy of saddle 1 less that of the path's start. It's the path's largest rise from a minimum to a later saddle. Each method takes its own largest such value, among the sound states that it calculated, so in rev-vdW-DF2 it's from the path's start to saddle 2.", "eV": {"r²SCAN+rVV10": 0.81, "CCSD(T) on a cluster": 0.83, "HSE06-D3(BJ)": 0.86, "rev-vdW-DF2": 0.8, "RPBE": 0.94, "ωB97M-V on a cluster": 0.77}, "agreement": "The slab's 3 methods with dispersion span 0.06 eV, or 7% of r²SCAN+rVV10's value.", "zero_point_term_to_add_eV": {"r²SCAN+rVV10": 0.06}}, {"quantity": "saddle's energy from the gas, for a later part of the step", "definition": "The energy of saddle 1 less that of the reactants apart. It's negative where the saddle lies below the gas's level. Each method takes its own largest such value, among the sound states that it calculated, so in rev-vdW-DF2 it's from the reactants apart to saddle 2.", "eV": {"r²SCAN+rVV10": -1.07, "CCSD(T) on a cluster": -0.79, "HSE06-D3(BJ)": -0.89, "rev-vdW-DF2": -0.94, "RPBE": -0.64, "ωB97M-V on a cluster": -0.94}, "agreement": "The slab's 3 methods with dispersion agree on the sign, and span 0.18 eV, or 17% of r²SCAN+rVV10's value. RPBE, without dispersion, has the same sign as r²SCAN+rVV10.", "zero_point_term_to_add_eV": {"r²SCAN+rVV10": 0.25}}, {"quantity": "reverse barrier, for a part of the step", "definition": "The energy of saddle 1 less that of the path's end. It's the largest such rise on the way back from the path's end. Each method takes its own largest such value, among the sound states that it calculated, so in rev-vdW-DF2 it's from the path's end to saddle 2.", "eV": {"r²SCAN+rVV10": 2.23, "CCSD(T) on a cluster": 2.42, "HSE06-D3(BJ)": 2.18, "rev-vdW-DF2": 2.16, "RPBE": 2.71, "ωB97M-V on a cluster": 2.29}, "agreement": "The slab's 3 methods with dispersion span 0.07 eV, or 3% of r²SCAN+rVV10's value.", "zero_point_term_to_add_eV": {"r²SCAN+rVV10": 0.18}}, {"quantity": "adsorption energy", "definition": "The energy of the adsorbed complex less that of the reactants apart. It's negative where the gas binds, before it reacts. Only places near the reacting sites were searched.", "eV": {"r²SCAN+rVV10": -1.08, "CCSD(T) on a cluster": -0.93, "HSE06-D3(BJ)": -1.04, "rev-vdW-DF2": -1.05, "RPBE": -0.49, "ωB97M-V on a cluster": -0.96}, "agreement": "The slab's 3 methods with dispersion agree on the sign, and span 0.04 eV, or 4% of r²SCAN+rVV10's value. RPBE, without dispersion, has the same sign as r²SCAN+rVV10.", "zero_point_term_to_add_eV": {"r²SCAN+rVV10": 0.19}}, {"quantity": "reaction energy", "definition": "The energy of the products apart less that of the reactants apart. It's negative where the step releases energy. The surface after was relaxed from this path's end, and may not be in its lowest form.", "eV": {"r²SCAN+rVV10": -2.49, "CCSD(T) on a cluster": -2.45, "HSE06-D3(BJ)": -2.23, "rev-vdW-DF2": -2.32, "RPBE": -3.36, "ωB97M-V on a cluster": -2.46}, "agreement": "The slab's 3 methods with dispersion agree on the sign, and span 0.26 eV, or 10% of r²SCAN+rVV10's value. RPBE, without dispersion, has the same sign as r²SCAN+rVV10.", "zero_point_term_to_add_eV": {"r²SCAN+rVV10": -0.01}}, {"quantity": "reaction energy before anything leaves", "definition": "The energy of the path's end less that of the reactants apart.", "eV": {"r²SCAN+rVV10": -3.3, "CCSD(T) on a cluster": -3.21, "HSE06-D3(BJ)": -3.07, "rev-vdW-DF2": -3.11, "RPBE": -3.35, "ωB97M-V on a cluster": -3.23}, "agreement": "The slab's 3 methods with dispersion agree on the sign, and span 0.23 eV, or 7% of r²SCAN+rVV10's value. RPBE, without dispersion, has the same sign as r²SCAN+rVV10.", "zero_point_term_to_add_eV": {"r²SCAN+rVV10": 0.07}}, {"quantity": "desorption energy of what leaves", "definition": "The energy of the products apart less that of the path's end. It includes the surface's relaxation afterwards, and no barrier to it was searched for.", "eV": {"r²SCAN+rVV10": 0.81, "CCSD(T) on a cluster": 0.76, "HSE06-D3(BJ)": 0.84, "rev-vdW-DF2": 0.79, "RPBE": -0.02, "ωB97M-V on a cluster": 0.77}, "agreement": "The slab's 3 methods with dispersion agree on the sign, and span 0.05 eV, or 6% of r²SCAN+rVV10's value.", "zero_point_term_to_add_eV": {"r²SCAN+rVV10": -0.08}}], "notes": ["Where two minima follow each other on the path, the saddle between them wasn't located. They can differ in conformation or in bonding.", "A separate search over sites and conformers found no product of this equation alone that lies more than 0.05 eV below this path's.", "No rate is given, since the barrier or the vibrations that were calculated don't support one."], "states": {"about": "All of these are r²SCAN+rVV10's, unless a key names another method. An atom's number is its place in the cell, and a bonded neighbour is any atom within about 1.3 times the sum of the covalent radii, which at a saddle can be a mere contact. Energies count from the surface before the step, with any arriving gas far away. An imaginary wavenumber is from DFT's curvature along a direction that the optimiser's model gave, so its size is roughly a lower limit. Stiff vibrations are the harmonic ones above 1300 cm⁻¹, of the atoms around the reacting bonds alone. A slab's gap and edges are those of the whole thin slab at its k-points, surface states and underside included, so they aren't the material's own. Those points omit Γ, so they can overstate even the slab's gap, and serve only to compare states. Where a molecule has no bound empty level, its LUMO is a state of its box. The dipole is the whole cell's, and is positive where its positive end is on top. Bader's charges are left out where their basins were doubtful, and on a slab with covalent bonds between like atoms, where their signs can mislead. Hirshfeld's are on another scale, and are usually several times smaller. ", "in_order": [{"state": "the surface before the step", "is": "a minimum", "lengths_Å": {"Si49–Si46": 2.47}, "stiff_vibrations_per_cm": [3680, 3716, 3812], "bonded_neighbours_Å": {"Si46": "Si37 2.36, Si39 2.37, Si28 2.47, Si49 2.47", "Si49": "O84 1.64, O89 1.64, O86 1.64, Si46 2.47"}, "hirshfeld_charges_e": {"Si46": 0.01, "Si49": 0.43}, "gap_eV": {"r²SCAN+rVV10": 2.07, "HSE06-D3(BJ)": 2.5}, "band_edges_from_the_vacuum_eV": {"r²SCAN+rVV10": {"highest_filled": -5.21, "lowest_empty": -3.14}, "HSE06-D3(BJ)": {"highest_filled": -5.47, "lowest_empty": -2.96}}, "dipole_e_Å": 0.06}, {"state": "the first arriving gas", "is": "a molecule of H₂O", "lengths_Å": {"O92–H93": 0.96}, "stiff_vibrations_per_cm": [1629, 3778, 3882], "bonded_neighbours_Å": {"O92": "H93 0.96, H94 0.96", "H93": "O92 0.96"}, "hirshfeld_charges_e": {"O92": -0.31, "H93": 0.15}, "homo_lumo_gap_eV": {"r²SCAN+rVV10": 7.19, "HSE06-D3(BJ)": 7.95}}, {"state": "the second arriving gas", "is": "a molecule of NH₃", "lengths_Å": {"N95–H96": 1.01}, "stiff_vibrations_per_cm": [1663, 1665, 3449, 3570, 3574], "bonded_neighbours_Å": {"N95": "H97 1.01, H96 1.01, H98 1.01", "H96": "N95 1.01"}, "hirshfeld_charges_e": {"N95": -0.3, "H96": 0.1}, "homo_lumo_gap_eV": {"r²SCAN+rVV10": 6.21, "HSE06-D3(BJ)": 6.75}}, {"state": "the adsorbed complex", "is": "a minimum off the path, the lowest that was found with the gas whole, which may lie at another site", "energy_eV": -1.08, "lengths_Å": {"N95–H93": 1.71, "O92–H93": 1.01, "N95–H96": 1.02, "O92–H85": 1.58, "H96–O89": 2.16}, "bonded_neighbours_Å": {"H85": "O84 1.01", "O89": "H91 0.96, Si49 1.65", "O92": "H94 0.96, H93 1.01", "H93": "O92 1.01", "N95": "H97 1.01, H98 1.01, H96 1.02", "H96": "N95 1.02"}, "hirshfeld_charges_e": {"H85": 0.11, "O89": -0.26, "O92": -0.25, "H93": 0.1, "N95": -0.22, "H96": 0.1}, "gap_eV": {"r²SCAN+rVV10": 2.08, "HSE06-D3(BJ)": 2.52}, "dipole_e_Å": 0.37}, {"state": "the path's start", "is": "a minimum", "energy_eV": -1.88, "lengths_Å": {"Si49–O92": 3.58, "N95–H93": 3.05, "Si46–H96": 6.67, "O92–H93": 0.97, "N95–H96": 1.02, "Si49–Si46": 4.51}, "bonded_neighbours_Å": {"Si46": "Si37 2.36, Si39 2.36, Si28 2.36", "Si49": "O84 1.59, O86 1.61, O89 1.62, N95 1.84", "O92": "H94 0.97, H93 0.97", "H93": "O92 0.97", "N95": "H96 1.02, H98 1.02, H97 1.07, Si49 1.84", "H96": "N95 1.02"}, "hirshfeld_charges_e": {"Si46": -0.09, "Si49": 0.56, "O92": -0.23, "H93": 0.14, "N95": -0.13, "H96": 0.17}, "gap_eV": {"r²SCAN+rVV10": 1.84, "HSE06-D3(BJ)": 2.26}, "dipole_e_Å": 1.03, "other_bonds_since_the_reactants": "Si49–N95 formed"}, {"state": "saddle 1", "is": "a saddle", "energy_eV": -1.07, "lengths_Å": {"Si49–O92": 2.14, "N95–H93": 2.64, "Si46–H96": 5.95, "O92–H93": 0.98, "N95–H96": 1.02, "Si49–Si46": 4.5}, "angles_deg": {"H93–O92–Si49": 105, "Si46–Si49–O92": 92, "O92–H93–N95": 70, "H96–N95–H93": 157, "N95–H96–Si46": 66, "Si49–Si46–H96": 22}, "bonded_neighbours_Å": {"Si46": "Si28 2.35, Si37 2.35, Si39 2.36", "Si49": "O84 1.59, O86 1.64, O89 1.65, O92 2.14, N95 1.94", "O92": "H94 0.97, H93 0.98, Si49 2.14", "H93": "O92 0.98", "N95": "H97 1.02, H96 1.02, H98 1.02, Si49 1.94", "H96": "N95 1.02"}, "hirshfeld_charges_e": {"Si46": -0.09, "Si49": 0.55, "O92": -0.19, "H93": 0.13, "N95": -0.12, "H96": 0.16}, "gap_eV": {"r²SCAN+rVV10": 1.84, "HSE06-D3(BJ)": 2.26}, "dipole_e_Å": 1.07}, {"state": "intermediate 1", "is": "a minimum", "energy_eV": -1.22, "lengths_Å": {"Si49–O92": 1.83, "N95–H93": 2.55, "Si46–H96": 5.87, "O92–H93": 1.0, "N95–H96": 1.02, "Si49–Si46": 4.59}, "other_bonds_since_the_reactants": "Si49–N95 formed"}, {"state": "saddle 2", "is": "a saddle", "energy_eV": -1.08, "lengths_Å": {"Si49–O92": 1.78, "N95–H93": 2.42, "Si46–H96": 5.4, "O92–H93": 1.0, "N95–H96": 1.02, "Si49–Si46": 4.56}, "angles_deg": {"H93–O92–Si49": 109, "Si46–Si49–O92": 86, "O92–H93–N95": 96, "H96–N95–H93": 116, "N95–H96–Si46": 102, "Si49–Si46–H96": 32}, "bonded_neighbours_Å": {"Si46": "Si39 2.36, Si37 2.36, Si28 2.38", "Si49": "O84 1.60, O89 1.62, O86 1.63, O92 1.78", "O92": "H93 1.00, H94 1.01, Si49 1.78", "H93": "O92 1.00", "N95": "H97 1.01, H98 1.02, H96 1.02", "H96": "N95 1.02"}, "hirshfeld_charges_e": {"Si46": -0.1, "Si49": 0.58, "O92": -0.12, "H93": 0.15, "N95": -0.22, "H96": 0.11}, "gap_eV": {"r²SCAN+rVV10": 1.88, "HSE06-D3(BJ)": 2.3}, "dipole_e_Å": 0.8}, {"state": "intermediate 2", "is": "a minimum", "energy_eV": -2.25, "lengths_Å": {"Si49–O92": 1.64, "N95–H93": 1.03, "Si46–H96": 4.42, "O92–H93": 2.27, "N95–H96": 1.06, "Si49–Si46": 4.71}}, {"state": "intermediate 3", "is": "a minimum", "energy_eV": -2.57, "lengths_Å": {"Si49–O92": 1.63, "N95–H93": 1.02, "Si46–H96": 2.28, "O92–H93": 2.65, "N95–H96": 1.08, "Si49–Si46": 6.15}, "bonded_neighbours_Å": {"Si46": "Si37 2.36, Si28 2.36, Si39 2.36", "Si49": "O89 1.62, O86 1.62, O92 1.63, O84 1.65", "O92": "H94 0.96, Si49 1.63", "H93": "N95 1.02", "N95": "H98 1.02, H93 1.02, H97 1.04, H96 1.08", "H96": "N95 1.08"}, "hirshfeld_charges_e": {"Si46": -0.1, "Si49": 0.56, "O92": -0.3, "H93": 0.14, "N95": -0.07, "H96": 0.08}, "gap_eV": {"r²SCAN+rVV10": 1.85, "HSE06-D3(BJ)": 2.27}, "dipole_e_Å": 0.66}, {"state": "saddle 3", "is": "a saddle", "energy_eV": -2.38, "lengths_Å": {"Si49–O92": 1.64, "N95–H93": 1.02, "Si46–H96": 1.79, "O92–H93": 2.22, "N95–H96": 1.39, "Si49–Si46": 6.18}, "angles_deg": {"H93–O92–Si49": 104, "Si46–Si49–O92": 62, "O92–H93–N95": 145, "H96–N95–H93": 113, "N95–H96–Si46": 165, "Si49–Si46–H96": 30}, "imaginary_wavenumber_per_cm": 1061, "bonded_neighbours_Å": {"Si46": "H96 1.79, Si37 2.35, Si39 2.35, Si28 2.37", "Si49": "O89 1.62, O84 1.63, O86 1.63, O92 1.64", "O92": "H94 0.96, Si49 1.64", "H93": "N95 1.02", "N95": "H98 1.02, H97 1.02, H93 1.02", "H96": "Si46 1.79"}, "hirshfeld_charges_e": {"Si46": -0.04, "Si49": 0.55, "O92": -0.29, "H93": 0.1, "N95": -0.14, "H96": 0.02}, "gap_eV": {"r²SCAN+rVV10": 2.05, "HSE06-D3(BJ)": 2.48}, "dipole_e_Å": 0.44}, {"state": "the path's end", "is": "a minimum", "energy_eV": -3.3, "lengths_Å": {"Si49–O92": 1.64, "N95–H93": 1.02, "Si46–H96": 1.49, "O92–H93": 2.6, "N95–H96": 3.25, "Si49–Si46": 6.79}, "bonded_neighbours_Å": {"Si46": "H96 1.49, Si37 2.34, Si39 2.34, Si28 2.34", "Si49": "O84 1.60, O89 1.63, O92 1.64, O86 1.65", "O92": "H94 0.96, Si49 1.64", "H93": "N95 1.02", "N95": "H97 1.01, H98 1.02, H93 1.02", "H96": "Si46 1.49"}, "hirshfeld_charges_e": {"Si46": 0.06, "Si49": 0.54, "O92": -0.3, "H93": 0.11, "N95": -0.21, "H96": -0.07}, "gap_eV": {"r²SCAN+rVV10": 2.12, "HSE06-D3(BJ)": 2.55}, "dipole_e_Å": -0.19}, {"state": "the surface after the step", "is": "a minimum", "lengths_Å": {"Si46–H96": 1.49}, "stiff_vibrations_per_cm": [2180], "bonded_neighbours_Å": {"Si46": "H96 1.49, Si37 2.34, Si39 2.34, Si28 2.34", "H96": "Si46 1.49"}, "hirshfeld_charges_e": {"Si46": 0.06, "H96": -0.07}, "gap_eV": {"r²SCAN+rVV10": 2.12, "HSE06-D3(BJ)": 2.55}, "band_edges_from_the_vacuum_eV": {"r²SCAN+rVV10": {"highest_filled": -5.35, "lowest_empty": -3.23}, "HSE06-D3(BJ)": {"highest_filled": -5.59, "lowest_empty": -3.03}}, "dipole_e_Å": -0.02}, {"state": "the first leaving gas", "is": "a molecule of NH₃", "lengths_Å": {"N95–H93": 1.01}, "stiff_vibrations_per_cm": [1661, 1662, 3443, 3564, 3565], "bonded_neighbours_Å": {"H93": "N95 1.01", "N95": "H98 1.01, H97 1.01, H93 1.01"}, "hirshfeld_charges_e": {"H93": 0.1, "N95": -0.3}, "homo_lumo_gap_eV": {"r²SCAN+rVV10": 6.21, "HSE06-D3(BJ)": 6.76}}, {"state": "the second leaving gas", "is": "a molecule of SiH₄O₄", "lengths_Å": {"Si49–O92": 1.63}, "stiff_vibrations_per_cm": [3856, 3857, 3864, 3865], "bonded_neighbours_Å": {"Si49": "O92 1.63, O84 1.63, O86 1.63, O89 1.63", "O92": "H94 0.96, Si49 1.63"}, "hirshfeld_charges_e": {"Si49": 0.55, "O92": -0.31}, "homo_lumo_gap_eV": {"r²SCAN+rVV10": 7.22, "HSE06-D3(BJ)": 7.94}}]}, "structures": {"about": "Positions in Å of the reacting groups and the atoms that hold them, with the vacuum along +z. The minima and saddles are r²SCAN+rVV10's. The slab is periodic in its plane, so two bonded atoms may be printed a cell apart.", "the path's start": "Si28 5.77 4.03 11.12; Si37 3.93 1.41 12.94; Si39 7.59 1.40 12.94; Si46 5.76 2.87 13.18; Si49 5.36 3.70 17.59; O84 5.94 2.85 16.38; H85 5.86 3.06 15.39; O86 3.78 3.61 17.92; H88 3.14 3.53 17.21; O89 6.04 5.11 17.98; H91 6.32 5.69 17.26; O92 5.82 0.17 18.03; H93 6.53 0.16 17.36; H94 5.02 0.16 17.47; N95 5.98 2.68 19.00; H96 5.43 2.82 19.84; H97 5.92 1.66 18.70; H98 6.95 2.90 19.21", "saddle 1": "Si28 5.76 4.03 11.10; Si37 3.92 1.42 12.92; Si39 7.59 1.42 12.94; Si46 5.74 2.88 13.16; Si49 5.88 2.99 17.66; O84 6.52 2.98 16.20; H85 6.09 3.17 15.31; O86 4.24 2.89 17.75; H88 3.78 2.45 17.03; O89 6.04 4.34 18.61; H91 5.26 4.89 18.60; O92 5.81 0.86 17.77; H93 6.42 0.54 17.06; H94 4.93 0.58 17.46; N95 7.57 2.47 18.45; H96 8.08 3.34 18.60; H97 7.51 1.97 19.34; H98 8.10 1.90 17.79", "saddle 2": "Si28 5.77 4.02 11.15; Si37 3.93 1.43 12.93; Si39 7.59 1.42 12.93; Si46 5.76 2.89 13.24; Si49 5.72 2.61 17.79; O84 6.55 3.23 16.58; H85 6.19 3.29 15.66; O86 4.11 2.84 17.69; H88 3.68 3.08 16.85; O89 6.01 3.06 19.33; H91 5.24 3.50 19.70; O92 5.68 0.85 17.56; H93 6.50 0.57 17.06; H94 4.89 0.62 16.98; N95 8.07 1.87 18.35; H96 8.55 2.62 17.85; H97 8.17 2.05 19.35; H98 8.59 1.02 18.14", "saddle 3": "Si28 5.77 4.05 11.13; Si37 3.89 1.38 12.91; Si39 7.64 1.36 12.93; Si46 5.77 2.78 13.13; Si49 3.91 1.42 18.86; O84 3.64 2.83 18.08; H85 3.03 2.82 17.34; O86 2.67 0.37 18.71; H88 1.84 0.58 19.13; O89 4.24 1.90 20.38; H91 4.79 1.31 20.90; O92 5.22 0.63 18.26; H93 5.91 1.92 16.58; H94 5.05 -0.23 17.87; N95 6.07 2.88 16.27; H96 5.88 3.04 14.90; H97 5.44 3.47 16.81; H98 7.03 3.13 16.47", "the path's end": "Si28 5.76 4.09 11.04; Si37 3.83 1.33 12.93; Si39 7.70 1.34 12.94; Si46 5.76 2.66 12.91; Si49 3.07 0.90 18.88; O84 3.23 2.41 18.37; H85 4.09 2.64 17.92; O86 1.96 0.01 18.04; H88 1.08 0.38 17.97; O89 2.63 1.00 20.45; H91 2.39 0.18 20.89; O92 4.48 0.08 18.66; H93 6.05 1.86 17.59; H94 4.39 -0.85 18.41; N95 5.70 2.77 17.31; H96 5.76 3.50 14.14; H97 6.29 3.47 17.75; H98 5.85 2.85 16.31"}, "notes_on_the_results": {"doubts": ["At the path's start Si46–Si49 parted already. No saddle was located for that, and one may lie higher."]}, "run_times": ["relaxations with the learned potential PET-MAD and D3(BJ), 2 runs (85 to 91 atoms): 46 to 390 s each on 8 vCPUs (AMD EPYC).", "search for the lowest product with the learned potential PET-MAD and D3(BJ), 4 runs (88 to 98 atoms): 175 to 696 s each on 16 vCPUs (AMD EPYC).", "search for the step's paths with the learned potential PET-MAD and D3(BJ) (98 atoms): 7,054 s on 16 vCPUs (AMD EPYC).", "starts for a second search with the learned potential PET-MAD and D3(BJ) (98 atoms): 440 s on 8 vCPUs (AMD EPYC).", "searches for saddles and their ends with a learned potential, and not DFT (98 atoms): 216 s on one shared H100.", "first guesses at the step's saddles with the learned potential PET-MAD and D3(BJ) (94 atoms): 203 s on 16 vCPUs (Intel Xeon).", "relaxations with a learned potential, and not DFT (85 atoms): 14 s on one shared H100.", "checks of the proposed structures with the learned potential PET-MAD and D3(BJ) (94 atoms): 83 s on 8 vCPUs (AMD EPYC).", "search for adsorbed complexes with the learned potential PET-MAD and D3(BJ), 2 runs (98 atoms): 751 to 753 s each on 16 vCPUs (Intel Xeon).", "single points of a molecule or a capped cluster in HSE06-D3(BJ), ωB97M-V, r²SCAN+rVV10, in a triple-zeta basis, in PySCF, 13 runs (3 to 27 atoms): 8 to 435 s each on 8 vCPUs (AMD EPYC, Intel Xeon).", "CCSD(T) of a molecule or a capped cluster in a triple-zeta basis, with MP2 in a quadruple-zeta one, in PySCF, 8 runs (20 to 27 atoms): 522 to 2,393 s each on 16 vCPUs (AMD EPYC, Intel Xeon).", "CCSD(T) of a molecule or a capped cluster in a triple-zeta basis, with MP2 in a quadruple-zeta one, in PySCF, 5 runs (3 to 14 atoms): 6 to 74 s each on 8 vCPUs (AMD EPYC, Intel Xeon)."]}